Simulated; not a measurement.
{"formula": "Ti2Ir2Cu2GaAl", "space_group": "P-4m2", "property": "Bader charges", "method": {"name": "r²SCAN, with Bader's analysis of the density", "program": "our DFT code", "known_error": "In our tests on over 100 crystals, our DFT code's and VASP's mean charges of an element differed by 0.01 e in the median, and by about 0.3 e at most, in perchlorates, where our DFT code's match a calculation with all the electrons."}, "notes": ["A Bader charge is not an oxidation state: in a salt it's usually smaller, and in an alloy it also counts how the atoms share the space.", "Our own script averages the atoms' charges, and gives any maximum of the density on a bond between two like atoms of a non-metal or metalloid to those atoms.", "Electrons between the atoms, as in an electride, count as an atom's unless the density has a maximum there.", "The values leave out spin–orbit coupling."], "values": {"mean_charges_e": {"Ti": 1.49, "Ir": -2.28, "Cu": -0.34, "Ga": 0.34, "Al": 1.91}, "mean_basin_volumes_Å3": {"Ti": 9.2, "Ir": 24.1, "Cu": 13.2, "Ga": 12.5, "Al": 6.0}}, "structure": {"cell": {"a": 4.278, "c": 6.091}, "sites": [["Ti", "1a", 0, 0, 0], ["Ti", "1c", 0.5, 0.5, 0.5], ["Ir", "2g", 0, 0.5, 0.2546], ["Cu", "2g", 0, 0.5, 0.749], ["Ga", "1b", 0.5, 0.5, 0], ["Al", "1d", 0, 0, 0.5]], "relaxed_in": "r²SCAN", "starting_structure": "a calculated one from the Open Quantum Materials Database"}, "ground_state": {"method": "r²SCAN", "program": "our DFT code", "energy_above_hull_meV_per_atom": 47, "magnetic_order": "none"}, "run_times": {"this_property": ["Our DFT code, r²SCAN single point with Bader charges (8 atoms, 768 k-points): 41 s on 4 vCPUs (AMD EPYC)."]}}